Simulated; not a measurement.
{"formula": "C28H28CuN2O8", "space_group": "P-1", "property": "effective masses", "method": {"name": "r²SCAN+rVV10 without spin–orbit coupling or phonons, as the bare bands' conductivity masses, averaged over each edge's carriers at 300 K", "program": "The DFT code and BoltzTraP2 26.3.1", "known_error": "We have no test on magnets or on bands as narrow as its electrons' and holes', whose masses depend strongly on the functional, and whose real carriers often hop as small polarons."}, "notes": ["A carrier's mass is the harmonic mean over directions.", "The distance to the next band is the least at one k-point, among the states within 0.1 eV of the edge.", "A density-of-states mass is that of one band with both spins which would hold as many carriers.", "The moments are held in their order, which a real crystal may have lost at 300 K. Another order, even of nearly the same energy, can halve or double a heavy mass.", "Values are capped at 50 mₑ. A heavier mass is only rough, and the interpolation's noise can make it far too light.", "Coordinates of k are in the reciprocal axes of the conventional cell.", "The remaining notes are on the crystal's structure and ground state.", "r²SCAN binds monovalent Cu in oxides too weakly against divalent Cu and the metal, by about 0.1 eV for each Cu atom in our test against measurement. So it makes Cu₂O unstable against CuO and Cu, though the real one is stable.", "Without a U, the gap in r²SCAN+rVV10 of a compound with moments on an open d shell can be several times too narrow.", "r²SCAN+rVV10 can choose the wrong magnetic order, or give one to a crystal that really has none."], "caution": "Some of these results are doubtful; see the notes after them.", "values": {"electron_mass_mₑ": "over 50", "electron_masses_by_direction_mₑ": {"at 2° from b": "over 50", "at 12° from [101]": "over 50", "at 21° from the normal to the bc plane": "over 50"}, "electron_density_of_states_mass_mₑ": 12, "effective_density_of_conduction_states_at_300_K_per_cm3": 1e+21, "conduction_bottom_at": "Γ", "distance_to_the_next_conduction_band_of_its_spin_eV": 1.13, "distance_to_the_conduction_bottom_of_the_other_spin_eV": 1.11, "hole_mass_mₑ": 4.0, "hole_masses_by_direction_mₑ": {"along b": 1.4, "at 2° from a": 30, "normal to the ab plane": "over 50"}, "hole_density_of_states_mass_mₑ": 5.9, "effective_density_of_valence_states_at_300_K_per_cm3": 3.6e+20, "valence_top_at": "zone-boundary point k = (0, 0.5, 0)", "distance_to_the_next_valence_band_of_its_spin_eV": 0.43, "distance_to_the_valence_top_of_the_other_spin_eV": 0.0}, "structure": {"cell": {"a": 7.532, "b": 7.584, "c": 11.101, "alpha": 83.39, "beta": 77.68, "gamma": 88.39}, "sites": [["N", "2i", 0.1464, 0.7794, 0.9754], ["H", "2i", 0.0366, 0.6533, 0.1486], ["H", "2i", 0.0983, 0.6446, 0.6828], ["H", "2i", 0.141, 0.1895, 0.6285], ["H", "2i", 0.2014, 0.5021, 0.356], ["H", "2i", 0.1897, 0.3632, 0.1073], ["H", "2i", 0.2769, 0.2896, 0.3155], ["H", "2i", 0.2696, 0.8871, 0.7997], ["H", "2i", 0.3185, 0.3633, 0.4524], ["H", "2i", 0.3177, 0.1035, 1.0215], ["H", "2i", 0.388, 0.7902, 0.571], ["H", "2i", 0.4351, 0.6088, 0.7443], ["H", "2i", 0.444, 0.2937, 0.7848], ["H", "2i", 0.4303, 0.9979, 0.2663], ["H", "2i", 0.4561, 0.7231, 0.0848], ["Cu", "1a", 0, 0, 0], ["C", "2i", 0.0258, 0.1989, 0.5837], ["C", "2i", 0.0432, 0.2843, 0.4647], ["C", "2i", 0.1091, 0.7107, 0.5894], ["C", "2i", 0.1271, 0.6367, 0.0606], ["C", "2i", 0.1378, 0.8802, 0.3508], ["C", "2i", 0.1519, 0.9686, 0.2235], ["C", "2i", 0.2196, 0.3645, 0.3934], ["C", "2i", 0.2134, 0.4769, 0.0372], ["C", "2i", 0.2587, 0.7687, 0.8652], ["C", "2i", 0.2718, 0.7891, 0.528], ["C", "2i", 0.2885, 0.8748, 0.4078], ["C", "2i", 0.3247, 0.4622, 0.9211], ["C", "2i", 0.3494, 0.6133, 0.8356], ["C", "2i", 0.4134, 0.2899, 0.8859], ["O", "2i", 0.0126, 0.9687, 0.1761], ["O", "2i", 0.3039, 0.1404, 0.9353], ["O", "2i", 0.3028, 0.0385, 0.1674], ["O", "2i", 0.4489, 0.9491, 0.3503]], "relaxed_in": "r²SCAN+rVV10", "starting_structure": "a measured one from the Crystallography Open Database"}, "ground_state": {"method": "r²SCAN+rVV10", "program": "dft", "energy_above_hull_meV_per_atom": 183, "magnetic_order": "ferromagnetic", "kind_of_order_is_decided_in_this_method": false}, "notes_on_the_results": {"notes": ["Electrons, whose edge lies at Γ: 190 mₑ at 2° from b, 650 at 12° from [101] and 1100 at 21° from the normal to the bc plane, with a harmonic mean of 390. Their density-of-states mass, that of one band with both spins which would hold as many carriers as all their valleys do, is 11.8 mₑ. At the edge's own wavevector, the next band of its spin lies 1.32 eV higher. Among the states within 0.1 eV of the edge, that vertical distance falls to about 1.13 eV. The other spin's edge lies about 1.11 eV higher.", "Holes, whose edge lies at the zone-boundary point k = (0, 0.5, 0): 1.40 mₑ along b, 30.5 at 2° from a and 440 normal to the ab plane, with a harmonic mean of 4.01. Their density-of-states mass, that of one band with both spins which would hold as many carriers as all their valleys do, is 5.89 mₑ. At the edge's own wavevector, the next band of its spin lies 0.54 eV lower. Among the states within 0.1 eV of the edge, that vertical distance falls to about 0.43 eV. The other spin's edge lies at about the same level.", "The gap of these bands, 1.37 eV, is well under HSE06's, 2.87, but HSE06 can overstate the gaps of such compounds, so either may be the nearer.", "The remaining notes are on the crystal's structure and ground state.", "The magnetic order is undecided, since the lowest states are too close to rank with confidence. The spins lie 7.5 Å or more apart and hardly couple, so they would be paramagnetic at all but the lowest temperatures."]}, "run_times": {"this_property": ["r²SCAN+rVV10 single point with band energies, 5 runs (67 atoms, 90 k-points, spin-polarised): from 97 s (bands at 50 k-points) to 2.7 min (bands at 320 k-points) on 16 vCPUs (AMD EPYC), summing to 12 min.", "BoltzTraP2, band interpolation and Boltzmann transport (67 atoms, 4 bands, 575 irreducible k-points): 9 s on 4 vCPUs (AMD EPYC).", "Together these used 3.1 vCPU-hours."]}}